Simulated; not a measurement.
{"material": "amorphous La₀.₆Al₀.₄O₁.₅ on SiGe", "family": "amorphous insulators on silicon, germanium and other cubic channels", "design": {"channel": "SiGe", "host": "La", "guest": "Al", "share": 0.4, "nitrogen": 0}, "what": "one periodic stack of amorphous La₀.₆Al₀.₄O₁.₅ and SiGe(001), with two interfaces", "formula": "Al19La29Ge44O88Si44", "method": "A stack is periodic, with two abrupt interfaces on SiGe(001), and has no native oxide, interlayer, hydrogen or fixed charge. The insulator has just enough extra anions to take the electrons of the faces' cut bonds. The channel is an unstrained, ordered cell of eight atoms, and not a random alloy. The insulator was melted and quenched between the faces by the learned potential PET-MAD, with every mass set to 25 u, under restraints that keep the channel whole, its back bonds free of anions, the anions apart and the film unpolarised. Then r²SCAN relaxed it for up to about eight steps at one k-point, with the channel's inner planes held, and lined up the two sides by the potentials at their atoms. The insulator's edges are medians over 6 cells of the glass alone, which PET-MAD quenched and r²SCAN relaxed. They are from PBE0 with 1/ε∞ of exact exchange, in one snapshot of PET-MAD's zero-point and 300 K vibrations. The channel's edges are HSE06's at r²SCAN's lattice, with the valence edge raised as spin–orbit coupling raises r²SCAN's. The code is our DFT code, but for the channel's lattice and spin–orbit shift and the glass's ε∞, which are VASP's.", "check_against_measurements": {"summary": "This method failed its check, against internal photoemission from one group on 12 channels and photoemission from seven groups on silicon. Between channels, a change in the insulator's conduction edge over the channel's valence edge was 0.68 eV off (root mean square), where 0.5 was allowed and predicting no change gives 0.70. A change of insulator was 0.69 eV off for electrons, against 0.64, and 0.87 for holes, against 0.92. Without silica, both were about twice as far off as predicting no change. Against internal photoemission, the conduction edges of insulators other than silica lay 0.5 eV too low on silicon, on average, and 0.5 eV too high on germanium. Barriers for holes were 0.7 eV too high on average, and Al₂O₃'s and HfO₂'s on silicon 0.9 to 2.3 eV too high. Nine of the alloy channels weren't compared, SiGe among them. The channel's gap, which the barrier for electrons subtracts, is unchecked, as are the density, the permittivity and the bonds.", "properties": {}}, "caveats": ["The potential feels no long-range field, and it sets where the ions near the interface end up, and so the interface's dipole. Melting eight pairs again in r²SCAN moved their mean barriers by up to 0.7 eV, and the standard errors leave that out.", "A stack has a gap if r²SCAN gives it over 0.3 eV at its one k-point. The others are averaged in, and the mean is unsound if they are the majority.", "By our own rule, a cell is partly crystallised if its cations' strongest Bragg peak is over half a perfect crystal's. Glassy ones have 0.15 to 0.4 of it, and some lie between.", "The hybrid's gaps of these glasses can miss those of real films by about 2 eV either way. Silica's is 9.9 eV against a measured 8.9 (Afanas'ev and Stesmans, 2000)."], "this_stack": {"electron_barrier_ev": 2.85, "hole_barrier_ev": 2.238, "r2scan_gap_at_one_k_point_ev": 0.226}, "mean_of_all_stacks": {"electron_barrier_ev": 2.449, "hole_barrier_ev": 2.639, "percent_with_a_gap": 60.0}, "partly_crystallised": false, "strongest_bragg_peak_of_the_cations": 0.229, "mean_atom_of_the_channel_faces": {"bonds_to_insulator_anions": 1.938, "bonds_to_insulator_cations": 0.0, "bonds_along_the_face": 0.0, "share_with_under_four_bonds": 0.062}, "largest_force_left_ev_angstrom": 0.127, "quench_ps": 13.8, "structure_from_learned_potential": {"lattice_angstrom": [[11.106, 0.0, 0.0], [0.0, 11.106, 0.0], [0.0, 0.0, 33.357]], "sites_fractional": [["Si", 0.0178, 0.0051, 0.409], ["Ge", 0.2296, 0.2201, 0.4136], ["Si", 0.0327, 0.507, 0.4179], ["Ge", 0.243, 0.7229, 0.4198], ["Si", 0.5481, 0.0024, 0.417], ["Ge", 0.7558, 0.2363, 0.4132], ["Si", 0.5288, 0.5155, 0.4214], ["Ge", 0.7454, 0.7352, 0.4197], ["Si", 0.1268, 0.3718, 0.3726], ["Ge", 0.3892, 0.1091, 0.3782], ["Si", 0.1328, 0.8657, 0.3743], ["Ge", 0.3901, 0.6181, 0.377], ["Si", 0.6287, 0.3803, 0.3764], ["Ge", 0.8861, 0.1203, 0.3694], ["Si", 0.6342, 0.8622, 0.3726], ["Ge", 0.8849, 0.618, 0.3778], ["Si", 0.0051, 0.2528, 0.3311], ["Ge", 0.2522, 0.9986, 0.3338], ["Si", 0.0025, 0.7471, 0.3341], ["Ge", 0.2529, 0.5018, 0.3337], ["Si", 0.5035, 0.25, 0.3357], ["Ge", 0.7471, 0.9983, 0.3316], ["Si", 0.5011, 0.7485, 0.3331], ["Ge", 0.7518, 0.502, 0.3338], ["Si", 0.1223, 0.125, 0.2913], ["Ge", 0.3778, 0.375, 0.2913], ["Si", 0.1223, 0.625, 0.2913], ["Ge", 0.3778, 0.875, 0.2913], ["Si", 0.6223, 0.125, 0.2913], ["Ge", 0.8778, 0.375, 0.2913], ["Si", 0.6223, 0.625, 0.2913], ["Ge", 0.8778, 0.875, 0.2913], ["Si", 0.0027, 0.0, 0.2497], ["Ge", 0.2472, 0.25, 0.2497], ["Si", 0.0027, 0.5, 0.2497], ["Ge", 0.2472, 0.75, 0.2497], ["Si", 0.5027, 0.0, 0.2497], ["Ge", 0.7472, 0.25, 0.2497], ["Si", 0.5027, 0.5, 0.2497], ["Ge", 0.7472, 0.75, 0.2497], ["Si", 0.1223, 0.375, 0.2081], ["Ge", 0.3778, 0.125, 0.2081], ["Si", 0.1223, 0.875, 0.2081], ["Ge", 0.3778, 0.625, 0.2081], ["Si", 0.6223, 0.375, 0.2081], ["Ge", 0.8778, 0.125, 0.2081], ["Si", 0.6223, 0.875, 0.2081], ["Ge", 0.8778, 0.625, 0.2081], ["Si", 0.0027, 0.25, 0.1665], ["Ge", 0.2472, 0.0, 0.1665], ["Si", 0.0027, 0.75, 0.1665], ["Ge", 0.2472, 0.5, 0.1665], ["Si", 0.5027, 0.25, 0.1665], ["Ge", 0.7472, 0.0, 0.1665], ["Si", 0.5027, 0.75, 0.1665], ["Ge", 0.7472, 0.5, 0.1665], ["Si", 0.1223, 0.125, 0.1249], ["Ge", 0.3778, 0.375, 0.1249], ["Si", 0.1223, 0.625, 0.1249], ["Ge", 0.3778, 0.875, 0.1249], ["Si", 0.6223, 0.125, 0.1249], ["Ge", 0.8778, 0.375, 0.1249], ["Si", 0.6223, 0.625, 0.1249], ["Ge", 0.8778, 0.875, 0.1249], ["Si", 0.0071, 0.9974, 0.0806], ["Ge", 0.2497, 0.2493, 0.0834], ["Si", 0.9974, 0.5043, 0.0852], ["Ge", 0.2539, 0.7503, 0.0809], ["Si", 0.4964, 0.0071, 0.0835], ["Ge", 0.7504, 0.2515, 0.0813], ["Si", 0.5043, 0.5018, 0.0815], ["Ge", 0.7479, 0.7527, 0.0834], ["Si", 0.1167, 0.3771, 0.0469], ["Ge", 0.3862, 0.1381, 0.0387], ["Si", 0.1362, 0.8783, 0.037], ["Ge", 0.3877, 0.6289, 0.0372], ["Si", 0.6331, 0.3868, 0.0389], ["Ge", 0.8861, 0.1299, 0.0387], ["Si", 0.6174, 0.8823, 0.0445], ["Ge", 0.8926, 0.6402, 0.0426], ["Si", 0.028, 0.2454, 0.0002], ["Ge", 0.2509, 0.0264, 0.9926], ["Si", 0.0392, 0.7317, 0.9975], ["Ge", 0.2275, 0.5101, 0.005], ["Si", 0.5293, 0.2515, 0.9981], ["Ge", 0.7307, 0.0181, 0.0023], ["Si", 0.5309, 0.7476, 0.998], ["Ge", 0.7511, 0.5374, 0.9991], ["O", 0.2938, 0.3166, 0.7318], ["Al", 0.8908, 0.715, 0.5596], ["O", 0.5694, 0.9081, 0.6104], ["Al", 0.9269, 0.6032, 0.7408], ["O", 0.8898, 0.7756, 0.5104], ["O", 0.3395, 0.5035, 0.6861], ["O", 0.338, 0.5854, 0.5367], ["Al", 0.3562, 0.5805, 0.5904], ["La", 0.8517, 0.5594, 0.652], ["Al", 0.578, 0.1166, 0.8383], ["O", 0.1161, 0.5739, 0.8825], ["La", 0.9461, 0.4549, 0.9035], ["O", 0.9558, 0.9658, 0.7242], ["La", 0.7921, 0.8459, 0.7171], ["O", 0.2192, 0.8102, 0.5501], ["La", 0.7952, 0.7588, 0.9295], ["Al", 0.9297, 0.1266, 0.7552], ["La", 0.2734, 0.9143, 0.8571], ["La", 0.0812, 0.0337, 0.6749], ["O", 0.217, 0.9954, 0.7984], ["O", 0.4026, 0.1448, 0.5312], ["La", 0.7352, 0.1775, 0.6608], ["O", 0.6302, 0.7298, 0.8867], ["O", 0.1661, 0.7226, 0.8241], ["Al", 0.0386, 0.2115, 0.6028], ["Al", 0.3554, 0.7132, 0.7554], ["La", 0.8831, 0.0063, 0.5796], ["O", 0.7334, 0.3861, 0.6348], ["O", 0.375, 0.751, 0.8804], ["O", 0.0003, 0.3102, 0.9579], ["La", 0.5394, 0.5733, 0.675], ["O", 0.5419, 0.9525, 0.4623], ["O", 0.4548, 0.7146, 0.7119], ["O", 0.7191, 0.1446, 0.5765], ["Al", 0.3797, 0.4483, 0.7367], ["O", 0.6728, 0.0464, 0.873], ["O", 0.8978, 0.6854, 0.8698], ["O", 0.6312, 0.1255, 0.4221], ["O", 0.263, 0.4158, 0.964], ["O", 0.7899, 0.951, 0.6442], ["O", 0.3843, 0.4298, 0.6], ["La", 0.6559, 0.8044, 0.504], ["La", 0.7278, 0.6964, 0.8219], ["Al", 0.6613, 0.3845, 0.8458], ["O", 0.2779, 0.0794, 0.6862], ["O", 0.4813, 0.3014, 0.9553], ["La", 0.3319, 0.1172, 0.7597], ["Al", 0.3216, 0.7323, 0.5182], ["O", 0.619, 0.6245, 0.4363], ["La", 0.3251, 0.2997, 0.659], ["O", 0.889, 0.7185, 0.7745], ["O", 0.3328, 0.5594, 0.7708], ["O", 0.3157, 0.366, 0.8918], ["O", 0.3008, 0.0363, 0.9409], ["O", 0.7529, 0.787, 0.5751], ["Al", 0.9156, 0.9235, 0.492], ["O", 0.9762, 0.79, 0.9597], ["O", 0.6671, 0.8405, 0.7726], ["O", 0.4519, 0.5603, 0.9242], ["O", 0.4609, 0.4426, 0.4551], ["O", 0.4717, 0.9691, 0.7301], ["La", 0.7247, 0.3569, 0.7569], ["La", 0.2289, 0.0234, 0.5414], ["Al", 0.5221, 0.901, 0.7754], ["O", 0.5164, 0.1997, 0.6494], ["La", 0.0972, 0.4699, 0.5806], ["O", 0.9858, 0.4293, 0.4546], ["O", 0.1779, 0.8422, 0.6472], ["O", 0.0143, 0.0254, 0.515], ["O", 0.9231, 0.0323, 0.7988], ["O", 0.3012, 0.2769, 0.8126], ["O", 0.9314, 0.1597, 0.6372], ["O", 0.3558, 0.9606, 0.5948], ["O", 0.6975, 0.7205, 0.6594], ["O", 0.0766, 0.1708, 0.7367], ["Al", 0.4926, 0.7053, 0.9117], ["O", 0.462, 0.8041, 0.5341], ["O", 0.8024, 0.5201, 0.7214], ["La", 0.0341, 0.2575, 0.4915], ["O", 0.8856, 0.5587, 0.5692], ["O", 0.9545, 0.28, 0.563], ["O", 0.6204, 0.1389, 0.9843], ["O", 0.2448, 0.2654, 0.463], ["O", 0.4239, 0.7901, 0.7947], ["Al", 0.4497, 0.834, 0.5863], ["O", 0.4577, 0.1604, 0.8715], ["La", 0.1779, 0.2315, 0.92], ["O", 0.8156, 0.5407, 0.9507], ["La", 0.0618, 0.8696, 0.7821], ["O", 0.5348, 0.4256, 0.7273], ["O", 0.0581, 0.5188, 0.7444], ["O", 0.937, 0.9312, 0.4404], ["La", 0.3747, 0.3662, 0.5159], ["O", 0.0939, 0.0658, 0.5916], ["O", 0.2916, 0.765, 0.4678], ["Al", 0.3953, 0.4219, 0.9346], ["O", 0.7682, 0.9784, 0.5079], ["O", 0.6584, 0.2404, 0.8183], ["O", 0.7131, 0.4936, 0.8108], ["O", 0.7324, 0.9547, 0.9536], ["O", 0.4989, 0.0298, 0.8049], ["O", 0.9138, 0.2701, 0.7874], ["La", 0.6346, 0.1452, 0.4982], ["O", 0.5075, 0.4123, 0.8499], ["Al", 0.153, 0.7808, 0.5989], ["La", 0.3057, 0.5792, 0.8488], ["La", 0.1586, 0.6319, 0.6859], ["O", 0.9505, 0.699, 0.6974], ["O", 0.784, 0.3541, 0.877], ["O", 0.9979, 0.7886, 0.5888], ["La", 0.5442, 0.0327, 0.9255], ["O", 0.0375, 0.5064, 0.6456], ["O", 0.7996, 0.1691, 0.7244], ["O", 0.7982, 0.2419, 0.4644], ["O", 0.6468, 0.6626, 0.9854], ["O", 0.1299, 0.1428, 0.9865], ["La", 0.7582, 0.3671, 0.5678], ["O", 0.1322, 0.6083, 0.4298], ["O", 0.1042, 0.1117, 0.4278], ["La", 0.1133, 0.3412, 0.7765], ["O", 0.0403, 0.267, 0.8739], ["O", 0.1263, 0.6203, 0.9837], ["O", 0.4462, 0.6947, 0.612], ["La", 0.5104, 0.1166, 0.5902], ["O", 0.2119, 0.6324, 0.607], ["O", 0.0802, 0.8742, 0.8722], ["O", 0.1721, 0.3425, 0.5321], ["O", 0.2303, 0.7864, 0.732], ["O", 0.5926, 0.3194, 0.5308], ["Al", 0.3991, 0.2983, 0.8527], ["La", 0.8694, 0.1633, 0.8493], ["Al", 0.0576, 0.716, 0.8661], ["O", 0.4934, 0.8082, 0.9548], ["La", 0.3769, 0.8958, 0.6764], ["Al", 0.7019, 0.8341, 0.6235], ["O", 0.1559, 0.2966, 0.6201]]}, "structure_after_r2scan": {"lattice_angstrom": [[11.106, 0.0, 0.0], [0.0, 11.106, 0.0], [0.0, 0.0, 33.357]], "sites_fractional": [["Si", 0.0106, 0.0002, 0.4104], ["Ge", 0.216, 0.2174, 0.4138], ["Si", 0.0207, 0.5031, 0.4173], ["Ge", 0.2282, 0.7197, 0.4201], ["Si", 0.5375, 0.0003, 0.4161], ["Ge", 0.7446, 0.2345, 0.4156], ["Si", 0.5229, 0.5168, 0.4224], ["Ge", 0.7413, 0.7378, 0.4218], ["Si", 0.1201, 0.37, 0.3716], ["Ge", 0.3807, 0.1108, 0.3781], ["Si", 0.1263, 0.8641, 0.3738], ["Ge", 0.3827, 0.6195, 0.3774], ["Si", 0.6238, 0.3799, 0.377], ["Ge", 0.8796, 0.1209, 0.371], ["Si", 0.6298, 0.8608, 0.3722], ["Ge", 0.8762, 0.6205, 0.377], ["Si", 0.0001, 0.2495, 0.3313], ["Ge", 0.2486, 0.9959, 0.3338], ["Si", 0.9988, 0.7442, 0.3341], ["Ge", 0.25, 0.4994, 0.3342], ["Si", 0.5004, 0.2489, 0.3363], ["Ge", 0.7442, 0.9967, 0.3324], ["Si", 0.4979, 0.7473, 0.3333], ["Ge", 0.7487, 0.4993, 0.334], ["Si", 0.1223, 0.125, 0.2913], ["Ge", 0.3778, 0.375, 0.2913], ["Si", 0.1223, 0.625, 0.2913], ["Ge", 0.3778, 0.875, 0.2913], ["Si", 0.6223, 0.125, 0.2913], ["Ge", 0.8778, 0.375, 0.2913], ["Si", 0.6223, 0.625, 0.2913], ["Ge", 0.8778, 0.875, 0.2913], ["Si", 0.0027, 0.0, 0.2497], ["Ge", 0.2472, 0.25, 0.2497], ["Si", 0.0027, 0.5, 0.2497], ["Ge", 0.2472, 0.75, 0.2497], ["Si", 0.5027, 0.0, 0.2497], ["Ge", 0.7472, 0.25, 0.2497], ["Si", 0.5027, 0.5, 0.2497], ["Ge", 0.7472, 0.75, 0.2497], ["Si", 0.1223, 0.375, 0.2081], ["Ge", 0.3778, 0.125, 0.2081], ["Si", 0.1223, 0.875, 0.2081], ["Ge", 0.3778, 0.625, 0.2081], ["Si", 0.6223, 0.375, 0.2081], ["Ge", 0.8778, 0.125, 0.2081], ["Si", 0.6223, 0.875, 0.2081], ["Ge", 0.8778, 0.625, 0.2081], ["Si", 0.0027, 0.25, 0.1665], ["Ge", 0.2472, 0.0, 0.1665], ["Si", 0.0027, 0.75, 0.1665], ["Ge", 0.2472, 0.5, 0.1665], ["Si", 0.5027, 0.25, 0.1665], ["Ge", 0.7472, 0.0, 0.1665], ["Si", 0.5027, 0.75, 0.1665], ["Ge", 0.7472, 0.5, 0.1665], ["Si", 0.1223, 0.125, 0.1249], ["Ge", 0.3778, 0.375, 0.1249], ["Si", 0.1223, 0.625, 0.1249], ["Ge", 0.3778, 0.875, 0.1249], ["Si", 0.6223, 0.125, 0.1249], ["Ge", 0.8778, 0.375, 0.1249], ["Si", 0.6223, 0.625, 0.1249], ["Ge", 0.8778, 0.875, 0.1249], ["Si", 0.0031, 0.9999, 0.0811], ["Ge", 0.2456, 0.2524, 0.0847], ["Si", 0.9944, 0.5045, 0.0867], ["Ge", 0.2504, 0.753, 0.0822], ["Si", 0.4959, 0.0067, 0.0843], ["Ge", 0.748, 0.2518, 0.0813], ["Si", 0.5012, 0.5033, 0.0822], ["Ge", 0.7446, 0.754, 0.0837], ["Si", 0.1111, 0.3779, 0.0484], ["Ge", 0.3807, 0.1386, 0.0417], ["Si", 0.1283, 0.8765, 0.0385], ["Ge", 0.3822, 0.631, 0.0392], ["Si", 0.6261, 0.3858, 0.0393], ["Ge", 0.8815, 0.129, 0.0381], ["Si", 0.6112, 0.8789, 0.044], ["Ge", 0.887, 0.6363, 0.0443], ["Si", 0.0276, 0.2444, 0.0013], ["Ge", 0.2443, 0.0247, 0.9983], ["Si", 0.0291, 0.729, 0.9994], ["Ge", 0.223, 0.5131, 0.0093], ["Si", 0.5224, 0.2446, 0.0004], ["Ge", 0.7259, 0.0119, 0.0026], ["Si", 0.5217, 0.7421, 0.9977], ["Ge", 0.7441, 0.535, 0.0012], ["O", 0.2623, 0.2989, 0.7364], ["Al", 0.8583, 0.704, 0.5594], ["O", 0.5397, 0.9085, 0.6085], ["Al", 0.8898, 0.5885, 0.7403], ["O", 0.8658, 0.765, 0.5105], ["O", 0.2825, 0.487, 0.6896], ["O", 0.3164, 0.5766, 0.538], ["Al", 0.3249, 0.5803, 0.5914], ["La", 0.8049, 0.5418, 0.6528], ["Al", 0.5279, 0.1068, 0.8386], ["O", 0.0718, 0.5623, 0.8826], ["La", 0.9181, 0.4313, 0.9041], ["O", 0.9084, 0.955, 0.7249], ["La", 0.7511, 0.8275, 0.7162], ["O", 0.1962, 0.7991, 0.5509], ["La", 0.7763, 0.7555, 0.9284], ["Al", 0.8832, 0.1108, 0.7545], ["La", 0.2668, 0.8803, 0.8522], ["La", 0.0381, 0.0139, 0.6751], ["O", 0.1747, 0.9894, 0.8015], ["O", 0.3557, 0.1458, 0.5307], ["La", 0.6999, 0.1571, 0.6602], ["O", 0.6112, 0.7022, 0.8886], ["O", 0.132, 0.7153, 0.8251], ["Al", 0.0097, 0.2003, 0.603], ["Al", 0.3013, 0.7092, 0.753], ["La", 0.8539, 0.9951, 0.578], ["O", 0.6982, 0.3623, 0.6329], ["O", 0.3553, 0.7007, 0.8787], ["O", 0.995, 0.3014, 0.9585], ["La", 0.4794, 0.5632, 0.6705], ["O", 0.5211, 0.9509, 0.4611], ["O", 0.3852, 0.7113, 0.7065], ["O", 0.6905, 0.1311, 0.5725], ["Al", 0.3361, 0.4395, 0.7382], ["O", 0.626, 0.0412, 0.8735], ["O", 0.8732, 0.7093, 0.8681], ["O", 0.623, 0.1211, 0.4216], ["O", 0.2671, 0.4018, 0.9762], ["O", 0.759, 0.9362, 0.6438], ["O", 0.381, 0.4497, 0.613], ["La", 0.6303, 0.7917, 0.5028], ["La", 0.6953, 0.6856, 0.8221], ["Al", 0.6182, 0.3774, 0.8481], ["O", 0.2338, 0.0684, 0.6875], ["O", 0.4719, 0.2773, 0.9562], ["La", 0.2858, 0.0953, 0.7582], ["Al", 0.2985, 0.7234, 0.5186], ["O", 0.6127, 0.625, 0.4379], ["La", 0.2883, 0.2858, 0.6621], ["O", 0.8503, 0.7036, 0.7738], ["O", 0.2945, 0.5558, 0.771], ["O", 0.2797, 0.3425, 0.9021], ["O", 0.2979, 0.0231, 0.9482], ["O", 0.721, 0.7775, 0.5743], ["Al", 0.8913, 0.9113, 0.4907], ["O", 0.9529, 0.784, 0.964], ["O", 0.6238, 0.8228, 0.7721], ["O", 0.4497, 0.5399, 0.9382], ["O", 0.4543, 0.4454, 0.4562], ["O", 0.4385, 0.9629, 0.7278], ["La", 0.6756, 0.3463, 0.7567], ["La", 0.1956, 0.0148, 0.5398], ["Al", 0.4835, 0.8916, 0.7726], ["O", 0.4719, 0.1766, 0.65], ["La", 0.0544, 0.4641, 0.5809], ["O", 0.9663, 0.4243, 0.4524], ["O", 0.1473, 0.8338, 0.6459], ["O", 0.9853, 0.0169, 0.5143], ["O", 0.8761, 0.02, 0.7994], ["O", 0.2476, 0.3131, 0.8212], ["O", 0.8993, 0.1483, 0.6366], ["O", 0.3264, 0.9635, 0.5928], ["O", 0.652, 0.7093, 0.6577], ["O", 0.0326, 0.1537, 0.7372], ["Al", 0.4722, 0.673, 0.9125], ["O", 0.4367, 0.7998, 0.5327], ["O", 0.7681, 0.5005, 0.7225], ["La", 0.0115, 0.2543, 0.4917], ["O", 0.8465, 0.548, 0.569], ["O", 0.9281, 0.2687, 0.5625], ["O", 0.615, 0.1328, 0.9895], ["O", 0.225, 0.2738, 0.4616], ["O", 0.3737, 0.7907, 0.7907], ["Al", 0.4196, 0.8377, 0.5837], ["O", 0.4038, 0.1452, 0.8709], ["La", 0.1456, 0.1863, 0.9144], ["O", 0.8042, 0.5335, 0.9529], ["La", 0.0194, 0.858, 0.7836], ["O", 0.4901, 0.4227, 0.7258], ["O", 0.022, 0.5071, 0.7452], ["O", 0.9297, 0.9217, 0.4402], ["La", 0.3471, 0.3612, 0.5127], ["O", 0.062, 0.0539, 0.5917], ["O", 0.2716, 0.7596, 0.4685], ["Al", 0.3796, 0.403, 0.9393], ["O", 0.7441, 0.9654, 0.5057], ["O", 0.6049, 0.2346, 0.82], ["O", 0.6645, 0.4828, 0.8117], ["O", 0.7183, 0.9545, 0.9535], ["O", 0.4572, 0.015, 0.8048], ["O", 0.8662, 0.2576, 0.7868], ["La", 0.6161, 0.1337, 0.4981], ["O", 0.4678, 0.4038, 0.8601], ["Al", 0.1225, 0.7704, 0.5981], ["La", 0.2562, 0.549, 0.8443], ["La", 0.1171, 0.6269, 0.6844], ["O", 0.9064, 0.6837, 0.6966], ["O", 0.7445, 0.3461, 0.8779], ["O", 0.9678, 0.7751, 0.5883], ["La", 0.5167, 0.0363, 0.9295], ["O", 0.9928, 0.4955, 0.6452], ["O", 0.7516, 0.1552, 0.7248], ["O", 0.7792, 0.2397, 0.4673], ["O", 0.6443, 0.6634, 0.9902], ["O", 0.1263, 0.1391, 0.9887], ["La", 0.7283, 0.3529, 0.5669], ["O", 0.1196, 0.6037, 0.4301], ["O", 0.0985, 0.1042, 0.4301], ["La", 0.0675, 0.3269, 0.7749], ["O", 0.9941, 0.2413, 0.8767], ["O", 0.1232, 0.6228, 0.9864], ["O", 0.4029, 0.7053, 0.6116], ["La", 0.4769, 0.1234, 0.5871], ["O", 0.1764, 0.6201, 0.6067], ["O", 0.0879, 0.8598, 0.883], ["O", 0.1432, 0.3471, 0.531], ["O", 0.1653, 0.7762, 0.7358], ["O", 0.554, 0.3015, 0.533], ["Al", 0.3564, 0.2933, 0.8582], ["La", 0.8192, 0.1533, 0.8476], ["Al", 0.0352, 0.7149, 0.8695], ["O", 0.4799, 0.792, 0.954], ["La", 0.3495, 0.8997, 0.6702], ["Al", 0.6662, 0.8245, 0.6221], ["O", 0.1273, 0.2887, 0.6189]]}, "definitions": "The barrier for holes is the channel's valence edge less the insulator's, and that for electrons is the insulator's conduction edge less the channel's. By our own rule, the glass's valence edge passes over one filled level for every 20 anions, which in oxides usually puts it 0.2 to 0.7 eV under the highest, and with nitrogen can put it further. Its conduction edge passes over up to as many empty levels that are spread over fewer than ten atoms.", "run_times": ["r²SCAN and HSE06 on the channel's crystal in our DFT code (8 atoms): 40 s on 16 vCPUs (AMD EPYC).", "melt, quench and vibrations of the glass with PET-MAD, 6 runs (100 atoms): 806 to 864 s each on 4 vCPUs (Intel Xeon).", "r²SCAN relaxation of the glass in our DFT code, 6 runs (100 atoms): 93 to 363 s each on 16 vCPUs (AMD EPYC, Intel Xeon).", "levels of the glass in our DFT code, once with HSE06 and twice with dielectric-dependent PBE0, 6 runs (100 atoms): 216 to 385 s each on 16 vCPUs (AMD EPYC).", "melt and quench of the insulator on the channel with PET-MAD, 10 runs (224 atoms): 585 to 1,406 s each on 16 vCPUs (AMD EPYC, Intel Xeon).", "r²SCAN relaxation of the stack in our DFT code, 10 runs (224 atoms): 235 to 624 s each on 16 vCPUs (AMD EPYC, Intel Xeon)."]}